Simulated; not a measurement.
{"formula": "Sc6C2PSe3", "space_group": "C2/m", "property": "orbital make-up of the electronic states", "method": {"name": "r²SCAN, with Löwdin's projections of the states", "program": "our DFT code", "known_error": "In our tests on 61 crystals, our DFT code and VASP agreed within 0.05 eV on a centre and 1 point on a share nine times in ten, but another choice of orbitals often changes a share by 10 to 60% of itself, and typically moves a centre by 0.1 eV, or by 0.3 for an early metal's d and 0.7 for a metal's p."}, "notes": ["Our DFT code projects the states on free atoms' orbitals, made orthogonal by Löwdin's method, and our own script averages over energy, so counts and shares are approximate.", "A shell's centre is the mean energy of the middle 80% of its filled states, over all its element's atoms, and its marks are the means around their 10% and 90% points. Its count includes its share of the bonds, so a formally empty shell has one too.", "Energies are from the Fermi level, and states are counted down to −17 eV. A shell may have gaps between its marks, so its centre is a mean and needn't be a level. Weight in a distant band can pull a mark far out, and the centre too.", "Densities of states are of both spins, and are converged to about 5%, except beside narrow peaks and in dips. Those at the Fermi level are averaged over about 0.1 eV, so beside a steep edge they take in its tail.", "The rest of the states lies in shells that aren't named, such as most elements' outer s, or in no orbital, as between the atoms. Most metals' empty p shells aren't projected on, so their neighbours' counts and shares take in part of that weight.", "The d shell of Sc is wide enough to take in part of the neighbours' states, so its weight in the filled states and at the Fermi level can be too high.", "These states are calculated without spin–orbit coupling, which would split Se 4p."], "values": {"filled_shells": {"Sc 3d": {"electrons_per_atom": 1.8, "centre_eV": -3.24, "lower_mark_eV": null, "upper_mark_eV": -1.2}, "C 2p": {"electrons_per_atom": 3.6, "centre_eV": -2.32, "lower_mark_eV": -3.7, "upper_mark_eV": -1.8}, "P 3p": {"electrons_per_atom": 4.1, "centre_eV": -3.3, "lower_mark_eV": -5.2, "upper_mark_eV": -2.0}, "Se 4p": {"electrons_per_atom": 4.8, "centre_eV": -4.19, "lower_mark_eV": -5.7, "upper_mark_eV": -2.4}}, "states_at_the_fermi_level_per_eV_per_atom": 0.2, "mean_states_per_eV_per_atom_in_ranges_from_the_fermi_level": {"−1.5 to 0 eV": 0.09, "−0.3 to 0 eV": 0.16, "0 to 0.3 eV": 0.31, "0 to 1.5 eV": 0.44}, "shares_at_the_fermi_level_percent": {"Sc 3d": 86, "Se 4p": 5, "C 2p": 3, "P 3p": 2, "the rest": 4}, "states_at_the_fermi_level_per_eV_per_atom_of_its_element": {"Sc 3d": 0.35, "C 2p": 0.034, "P 3p": 0.046, "Se 4p": 0.037}}, "structure": {"cell": {"a": 16.133, "b": 3.6, "c": 7.47, "beta": 105.3}, "sites": [["Sc", "4i", 0.1686, 0, 0.1264], ["Sc", "4i", 0.1801, 0, 0.557], ["Sc", "4i", 0.479, 0, 0.7476], ["C", "4i", 0.33, 0, 0.6618], ["P", "2a", 0, 0, 0], ["Se", "2c", 0, 0, 0.5], ["Se", "4i", 0.3375, 0, 0.1677]], "relaxed_in": "r²SCAN", "starting_structure": "a calculated one from the Alexandria database"}, "ground_state": {"method": "r²SCAN", "program": "our DFT code", "energy_above_hull_meV_per_atom": 16, "magnetic_order": "none"}, "repeats": [{"of": "the analysis of the shells", "report": ["Where the record gives no value, any figure that this repeat has for it isn't a value either.", "Our own script projected VASP's r²SCAN states of our DFT code's structure on free atoms' orbitals, made orthogonal by Löwdin's method, so counts and shares are approximate.", "Filled states per atom, of the shells that this analysis covers, with their centre, and in brackets their mean energies around the 10% and the 90% mark: Sc 3d, 1.8 electrons at −3.24 eV (−8.60 to −1.20); C 2p, 3.6 electrons at −2.32 eV (−3.66 to −1.77); P 3p, 4.1 electrons at −3.30 eV (−5.16 to −2.04); Se 4p, 4.8 electrons at −4.19 eV (−5.70 to −2.36).", "Energies are from the Fermi level, and states are counted down to −17 eV. A shell may have gaps between its marks, and a little weight in a distant band can pull either one far out. The d shell of Sc is wide enough to take in part of its neighbours' states, so its count can be too high."]}, {"of": "the analysis of the Fermi level", "report": ["Where the record gives no value, any figure that this repeat has for it isn't a value either.", "Our own script projected VASP's r²SCAN states of our DFT code's structure on free atoms' orbitals, made orthogonal by Löwdin's method, so counts and shares are approximate.", "States at the Fermi level, per eV and per atom of each element: Sc 3d 0.362, C 2p 0.035, P 3p 0.047 and Se 4p 0.038. So the states there are 86% Sc 3d, 3% C 2p, 2% P 3p, 5% Se 4p and 4% in other orbitals. The d shell of Sc is wide enough to take in part of its neighbours' states, so its share can be too high.", "All the states, of both spins, per eV and atom: 0.210 at the Fermi level. Below it they average 0.163 over 0.3 eV and 0.090 over 1.5 eV, and above it 0.314 and 0.434.", "Within 1.5 eV of the Fermi level, and averaged over about 0.1 eV, that density is highest (0.76) at +1.35 eV. It is lowest (0.025) at −0.85 eV."]}], "notes_on_the_results": {"notes": ["Part of Sc 3d lies far down, among the s bands, which pull its lower mark down to −8.6 eV, so that isn't given as a value.", "Within 1.5 eV of the Fermi level the density of states, per eV and atom and averaged over about 0.1 eV, is highest (0.77) at +1.35 eV. Within 1.5 eV of the Fermi level it is lowest (0.025) at −0.85 eV."]}, "run_times": {"this_property": ["Our DFT code, r²SCAN single point with density of states (12 atoms, 500 k-points, 3,249-point k-mesh for the density of states): 73 s on 16 vCPUs (AMD EPYC)."]}}